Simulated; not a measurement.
{"material": "amorphous SiO₂/largely crystalline HfO₂ with an oxide layer of Ag", "family": "dipole layers between amorphous silica and largely crystalline hafnia", "design": {"dopant": "Ag", "codopant": null, "share": 50}, "added_cations_1e14_per_cm2": {"Ag": 7.26}, "method": "Learned potentials made this structure. NEP89 quenched the two films, and PET-MAD relaxed them, and then, with every mass set to 25 u, melted the middle of the stack at 5000 K, held it at 3200 K for 4.5 ps, cooled it to 1400 K in 9 ps and then to 100 K, and relaxed it. r²SCAN at 500 eV (PAW, Γ point, dipole correction) then relaxed it for up to 12 steps, towards 0.12 eV/Å. Atoms tagged 0 stayed where the potentials put them, and those tagged 2 moved as one body. The undoped stacks' and crystalline oxides' values were calculated beforehand in the DFT code, with the same PAW files. A threshold shift is the vacuum step of a blank, which is the same stack with a layer of HfO₂, less this stack's.", "check_against_measurements": "This method missed its check: for six elements, differences between mean shifts were 0.32 V off, where 0.25 was allowed and predicting no change gives 0.44. That supports a large change's direction, and not its size. The other quantities are unchecked. No measured shift was compared for Ag.", "limits": "There is no silicon channel, gate metal or fixed charge, and the layer was put at the interface by hand. The potentials have no explicit long-range electrostatics. PET-MAD's energies favour large dipoles more than r²SCAN's do, so it probably exaggerates differences between layers. The slab's free faces can set its gap. The melt's height is fixed by an assumed volume for each oxide, which the added thickness mostly repeats.", "note": "This is one small glass. Its step scatters from glass to glass by 0.6 to 1.2 V, depending on the layer, so only the mean of many is a prediction. A state's shares are as the DFT code divides it among the atoms, and another division would give other shares.", "zero_of_the_shifts": "The blank only adds HfO₂ to HfO₂, which should shift nothing, yet its vacuum step lies 0.26 ± 0.05 V from that of the stack with no layer, for an unknown cause. So the zero of these shifts is unsure by about that much, and those from the blank were mostly more negative than the measured ones.", "threshold_shift_of_all_cells_V": {"mean": -0.943, "standard_error": 0.082, "cells": 121, "mean_from_the_stack_with_no_layer": -0.669}, "r2SCAN": {"vacuum_step_hafnia_less_silica_eV": -0.01, "slab_gap_eV": 2.596, "highest_filled_state_shares": {"O": 0.39, "Si": 0.02, "Hf": 0.01, "Ag": 0.59}, "lowest_empty_state_shares": {"O": 0.46, "Si": 0.05, "Hf": 0.05, "Ag": 0.44}, "threshold_shift_V": -1.266, "largest_force_left_eV_per_angstrom": 0.225, "dopants": {"Ag": {"effective_coordination_number": 3.01, "oxygen_bond_angstrom": 2.291, "share_of_its_oxygens_on_Si": 0.56, "share_of_its_oxygens_on_Hf": 0.67}}, "Si_O_Si_bridges": 42, "oxygens_on_one_Si": 11, "O_O_bonds": 0}, "structure_from_the_learned_potentials": {"cell_angstrom": [10.5, 10.5, 28.0], "elements": "O O O O O O Si O Si Si Si O O O O O Si Si Si O O O O O O Si Si Si O O O Si O O O O Si O O O O Si O O O O Si Si O O Si Si O O Si O O O O O Si Si Si Si O O O Si O O O Si O O Hf O O Hf Hf Hf O O O Hf O O O O Hf O O O Hf O O Hf O O O O Hf O Hf O O Hf O O O O O O Hf Hf Hf O Hf Hf O O O Hf Hf O Hf O O O Hf O Hf O O O O O O O O Hf Hf O O Hf Ag Ag Ag O O Ag Ag Ag Ag O Ag O", "tags": "010001100100101110101101100111011110100001101111011100001100000110101010222211121121122122122121222111221222211122111111122211121211212121222211111111111111", "positions_angstrom": [[2.609, 7.785, 8.088], [7.588, 6.713, 9.686], [5.663, 5.964, 8.305], [4.306, 8.141, 6.14], [8.296, 1.01, 5.976], [8.143, 6.816, 12.271], [7.805, 0.159, 11.01], [8.242, 5.737, 7.3], [5.286, 4.387, 8.238], [3.648, 2.059, 10.89], [10.488, 8.053, 6.254], [6.395, 3.799, 7.229], [1.041, 5.74, 12.322], [2.153, 3.563, 5.52], [5.552, 3.335, 9.429], [1.164, 9.834, 9.338], [1.619, 5.968, 10.849], [8.825, 5.439, 5.813], [1.252, 8.242, 8.916], [3.838, 4.085, 7.576], [6.629, 9.7, 10.291], [3.249, 6.239, 10.828], [0.274, 1.742, 5.809], [7.389, 4.27, 15.785], [6.73, 3.076, 13.43], [6.728, 1.001, 6.306], [0.624, 3.317, 6.054], [2.692, 0.897, 13.564], [4.01, 8.892, 10.578], [9.324, 10.411, 10.449], [6.477, 1.127, 7.934], [5.084, 9.775, 9.8], [3.368, 7.842, 12.897], [7.352, 1.643, 10.399], [6.583, 4.824, 11.445], [6.797, 8.0, 7.324], [1.25, 3.282, 9.165], [1.538, 8.068, 5.736], [9.853, 0.628, 8.004], [2.889, 5.972, 6.064], [6.051, 10.086, 5.882], [4.069, 7.497, 11.501], [2.768, 2.718, 9.684], [4.785, 4.361, 5.16], [2.667, 2.328, 14.269], [1.171, 4.711, 9.904], [5.688, 4.001, 12.56], [10.476, 0.467, 9.455], [9.567, 6.902, 5.516], [2.86, 1.09, 11.895], [7.656, 2.95, 14.807], [7.025, 6.393, 11.219], [9.976, 4.324, 5.484], [4.895, 9.647, 8.204], [7.15, 6.618, 8.117], [6.222, 2.207, 5.322], [2.069, 9.963, 17.154], [1.028, 7.365, 10.245], [7.487, 4.775, 5.05], [0.604, 3.731, 7.608], [3.409, 4.463, 6.042], [5.507, 8.925, 6.886], [6.265, 3.812, 5.609], [6.173, 1.856, 9.345], [5.643, 7.211, 11.489], [0.049, 7.833, 7.905], [0.401, 2.018, 9.784], [2.859, 7.511, 6.504], [4.628, 2.984, 11.762], [9.984, 9.557, 5.904], [7.827, 0.034, 12.585], [9.77, 0.587, 6.397], [8.855, 3.718, 20.936], [1.862, 8.969, 20.942], [7.105, 10.383, 21.421], [3.605, 1.323, 22.95], [8.882, 1.75, 17.538], [3.524, 0.946, 17.626], [1.725, 3.575, 18.772], [5.357, 2.47, 22.524], [1.231, 7.309, 17.8], [7.176, 1.566, 15.517], [3.611, 9.014, 22.901], [2.708, 8.647, 14.549], [3.462, 7.394, 15.862], [1.858, 6.248, 21.133], [7.108, 6.574, 22.945], [0.838, 7.852, 14.773], [7.107, 5.133, 21.419], [1.858, 3.72, 20.938], [6.92, 2.544, 18.939], [5.36, 3.716, 20.937], [3.606, 10.382, 21.424], [5.132, 5.107, 17.319], [8.857, 8.967, 20.939], [7.125, 5.839, 17.275], [0.109, 6.574, 22.947], [5.356, 0.996, 21.135], [7.108, 1.324, 22.945], [1.733, 1.983, 17.233], [10.329, 7.833, 16.464], [2.08, 4.662, 17.089], [8.856, 2.471, 22.52], [3.608, 3.765, 22.895], [3.725, 7.676, 18.773], [1.859, 7.718, 22.525], [1.858, 0.997, 21.134], [0.107, 1.325, 22.948], [3.609, 6.572, 22.946], [5.101, 2.268, 17.174], [6.44, 7.56, 17.834], [3.493, 4.924, 19.303], [0.107, 10.384, 21.423], [3.608, 5.133, 21.419], [0.148, 0.69, 17.695], [9.752, 9.667, 16.675], [5.114, 3.599, 18.793], [3.32, 6.171, 17.428], [7.434, 4.974, 19.012], [3.493, 2.385, 19.074], [9.22, 2.893, 14.354], [5.358, 7.72, 22.521], [1.857, 2.47, 22.523], [0.106, 9.015, 22.898], [5.453, 8.948, 18.76], [3.613, 10.216, 19.278], [5.219, 10.24, 17.201], [8.857, 0.994, 21.133], [2.016, 8.823, 18.859], [5.356, 8.968, 20.936], [6.868, 1.112, 17.518], [0.17, 2.21, 19.199], [5.358, 6.245, 21.13], [10.484, 4.712, 19.188], [7.105, 9.016, 22.895], [3.856, 10.399, 14.212], [7.107, 3.767, 22.897], [6.943, 10.282, 19.167], [0.104, 3.766, 22.894], [0.107, 5.134, 21.42], [8.858, 7.72, 22.524], [8.858, 6.246, 21.133], [0.36, 10.029, 19.269], [8.971, 3.293, 18.973], [9.982, 7.63, 13.071], [2.569, 4.597, 13.534], [10.159, 4.388, 13.206], [4.787, 0.992, 10.005], [1.451, 10.367, 13.844], [4.459, 3.589, 15.371], [6.001, 0.266, 13.866], [7.891, 5.848, 14.193], [9.82, 0.072, 13.498], [8.81, 6.598, 16.465], [0.741, 3.024, 15.41], [4.841, 4.927, 13.538]]}, "structure_after_r2SCAN": {"cell_angstrom": [10.5, 10.5, 28.0], "elements": "O O O O O O Si O Si Si Si O O O O O Si Si Si O O O O O O Si Si Si O O O Si O O O O Si O O O O Si O O O O Si Si O O Si Si O O Si O O O O O Si Si Si Si O O O Si O O O Si O O Hf O O Hf Hf Hf O O O Hf O O O O Hf O O O Hf O O Hf O O O O Hf O Hf O O Hf O O O O O O Hf Hf Hf O Hf Hf O O O Hf Hf O Hf O O O Hf O Hf O O O O O O O O Hf Hf O O Hf Ag Ag Ag O O Ag Ag Ag Ag O Ag O", "tags": "010001100100101110101101100111011110100001101111011100001100000110101010222211121121122122122121222111221222211122111111122211121211212121222211111111111111", "positions_angstrom": [[2.609, 7.785, 8.088], [7.593, 6.76, 9.656], [5.663, 5.964, 8.305], [4.306, 8.141, 6.14], [8.296, 1.01, 5.976], [8.242, 6.741, 12.145], [7.795, 0.162, 10.978], [8.242, 5.737, 7.3], [5.286, 4.387, 8.238], [3.643, 2.045, 10.854], [10.488, 8.053, 6.254], [6.395, 3.799, 7.229], [1.068, 5.707, 12.27], [2.153, 3.563, 5.52], [5.56, 3.331, 9.412], [1.161, 9.85, 9.319], [1.695, 5.989, 10.84], [8.825, 5.439, 5.813], [1.256, 8.256, 8.913], [3.838, 4.085, 7.576], [6.674, 9.72, 10.174], [3.305, 6.33, 10.883], [0.274, 1.742, 5.809], [7.562, 3.931, 15.63], [6.733, 3.074, 13.202], [6.728, 1.001, 6.306], [0.624, 3.317, 6.054], [2.432, 0.995, 13.431], [4.032, 8.93, 10.535], [9.34, 10.428, 10.472], [6.477, 1.127, 7.934], [5.114, 9.798, 9.779], [3.461, 8.094, 12.89], [7.394, 1.662, 10.369], [6.498, 4.883, 11.32], [6.797, 8.0, 7.324], [1.275, 3.29, 9.153], [1.538, 8.068, 5.736], [9.853, 0.628, 8.004], [2.889, 5.972, 6.064], [6.051, 10.086, 5.882], [4.127, 7.605, 11.532], [2.77, 2.654, 9.616], [4.785, 4.361, 5.16], [2.153, 2.505, 13.817], [1.308, 4.742, 9.845], [5.655, 4.05, 12.466], [10.476, 0.487, 9.462], [9.567, 6.902, 5.516], [2.91, 0.994, 11.812], [7.718, 2.754, 14.483], [7.027, 6.424, 11.182], [9.976, 4.324, 5.484], [4.895, 9.647, 8.204], [7.15, 6.618, 8.117], [6.222, 2.207, 5.322], [2.133, 9.615, 16.503], [1.058, 7.379, 10.243], [7.487, 4.775, 5.05], [0.604, 3.731, 7.608], [3.409, 4.463, 6.042], [5.507, 8.925, 6.886], [6.265, 3.812, 5.609], [6.193, 1.863, 9.344], [5.706, 7.318, 11.52], [0.049, 7.833, 7.905], [0.385, 2.05, 9.779], [2.859, 7.511, 6.504], [4.558, 3.039, 11.701], [9.984, 9.557, 5.904], [7.65, -0.018, 12.528], [9.77, 0.587, 6.397], [8.831, 3.518, 20.396], [1.838, 8.769, 20.403], [7.081, 10.183, 20.881], [3.581, 1.123, 22.41], [8.852, 1.559, 17.054], [3.54, 0.736, 16.942], [1.698, 3.294, 18.284], [5.333, 2.27, 21.984], [1.16, 7.106, 17.397], [7.257, 1.296, 15.047], [3.587, 8.814, 22.361], [2.575, 8.764, 14.561], [3.392, 7.202, 15.51], [1.834, 6.047, 20.593], [7.084, 6.374, 22.405], [0.831, 7.744, 14.494], [7.083, 4.932, 20.88], [1.834, 3.519, 20.399], [6.898, 2.328, 18.442], [5.336, 3.516, 20.397], [3.582, 10.182, 20.884], [5.075, 4.869, 16.807], [8.833, 8.767, 20.399], [7.032, 5.61, 16.821], [0.085, 6.373, 22.408], [5.332, 0.795, 20.596], [7.084, 1.124, 22.406], [1.693, 1.701, 16.71], [10.241, 7.666, 16.117], [2.01, 4.452, 16.617], [8.832, 2.27, 21.981], [3.584, 3.565, 22.355], [3.698, 7.446, 18.344], [1.835, 7.518, 21.985], [1.834, 0.797, 20.595], [0.083, 1.125, 22.408], [3.585, 6.372, 22.406], [5.131, 2.055, 16.616], [6.344, 7.357, 17.288], [3.46, 4.679, 18.788], [0.083, 10.184, 20.884], [3.584, 4.932, 20.879], [0.082, 0.535, 17.173], [9.669, 9.526, 16.137], [5.102, 3.353, 18.268], [3.302, 5.942, 17.031], [7.327, 4.796, 18.574], [3.486, 2.151, 18.464], [9.267, 2.678, 13.966], [5.334, 7.519, 21.981], [1.833, 2.27, 21.983], [0.082, 8.815, 22.359], [5.41, 8.758, 18.236], [3.585, 10.029, 18.681], [5.235, 9.999, 16.643], [8.833, 0.794, 20.593], [2.02, 8.627, 18.359], [5.332, 8.767, 20.396], [6.862, 0.895, 17.027], [0.116, 2.014, 18.692], [5.334, 6.044, 20.591], [10.468, 4.51, 18.661], [7.081, 8.816, 22.356], [3.594, 10.766, 14.425], [7.083, 3.567, 22.357], [6.926, 10.054, 18.64], [0.08, 3.566, 22.354], [0.083, 4.934, 20.881], [8.834, 7.519, 21.984], [8.834, 6.046, 20.593], [0.369, 9.834, 18.697], [8.928, 3.147, 18.423], [10.054, 7.88, 12.653], [2.695, 5.483, 13.857], [10.271, 4.105, 12.75], [4.821, 1.003, 9.994], [1.309, 10.321, 13.597], [4.038, 3.269, 14.894], [5.706, 0.202, 13.627], [8.394, 5.755, 14.02], [9.576, 0.089, 13.676], [8.777, 6.374, 16.094], [0.515, 3.46, 15.262], [4.893, 4.97, 13.501]]}, "run_times": ["melt and quench of 2 cells with the learned potential PET-MAD, 64 runs (156 atoms): 2,082 to 5,046 s each on 4 vCPUs (AMD EPYC, Intel Xeon).", "r²SCAN relaxation, 124 runs (156 atoms): 103 to 966 s each on 16 vCPUs (AMD EPYC, Intel Xeon).", "HSE06 single point, 4 runs (156 atoms): 426 to 676 s each on 16 vCPUs (AMD EPYC, Intel Xeon)."]}